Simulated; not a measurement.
{"formula": "Mn3Rh4Cu", "space_group": "Pmmm", "property": "orbital make-up of the electronic states", "method": {"name": "r²SCAN, with Löwdin's projections of the states", "program": "our DFT code", "known_error": "In our tests on 61 crystals, our DFT code and VASP agreed within 0.05 eV on a centre and 1 point on a share nine times in ten, but another choice of orbitals often changes a share by 10 to 60% of itself, and typically moves a centre by 0.1 eV, or by 0.3 for an early metal's d and 0.7 for a metal's p."}, "notes": ["Our DFT code projects the states on free atoms' orbitals, made orthogonal by Löwdin's method, and our own script averages over energy, so counts and shares are approximate.", "A shell's centre is the mean energy of the middle 80% of its filled states, over all its element's atoms, and its marks are the means around their 10% and 90% points. Its count includes its share of the bonds, so a formally empty shell has one too.", "Energies are from the Fermi level, and states are counted down to −12 eV. A shell may have gaps between its marks, so its centre is a mean and needn't be a level. Weight in a distant band can pull a mark far out, and the centre too.", "Densities of states are of both spins, and are converged to about 5%, except beside narrow peaks and in dips. Those at the Fermi level are averaged over about 0.1 eV, so beside a steep edge they take in its tail.", "The rest of the states lies in shells that aren't named, such as most elements' outer s, or in no orbital, as between the atoms. Most metals' empty p shells aren't projected on, so their neighbours' counts and shares take in part of that weight.", "The remaining notes are on the crystal's structure and ground state.", "r²SCAN can give a metal moments that are too large, or that the real one lacks, and can choose the wrong order.", "r²SCAN's large moments on Mn made several metals' volumes over 5% too large in our tests."], "values": {"filled_shells": {"Mn 3d": {"electrons_per_atom": 5.5, "centre_eV": -2.65, "lower_mark_eV": -4.6, "upper_mark_eV": -0.9}, "Rh 4d": {"electrons_per_atom": 8.4, "centre_eV": -2.51, "lower_mark_eV": -4.6, "upper_mark_eV": -0.6}, "Cu 3d": {"electrons_per_atom": 9.7, "centre_eV": -2.53, "lower_mark_eV": -4.1, "upper_mark_eV": -1.0}}, "states_at_the_fermi_level_per_eV_per_atom": 1.02, "mean_states_per_eV_per_atom_in_ranges_from_the_fermi_level": {"−1.5 to 0 eV": 1.46, "−0.3 to 0 eV": 1.07, "0 to 0.3 eV": 0.71, "0 to 1.5 eV": 0.4}, "shares_at_the_fermi_level_percent": {"Rh 4d": 58, "Mn 3d": 24, "Cu 3d": 8, "the rest": 10}, "states_at_the_fermi_level_per_eV_per_atom_of_its_element": {"Mn 3d": 0.65, "Rh 4d": 1.19, "Cu 3d": 0.62}}, "structure": {"cell": {"a": 3.054, "b": 4.206, "c": 8.446}, "sites": [["Mn", "1a", 0, 0, 0], ["Mn", "2r", 0, 0.5, 0.2531], ["Rh", "1f", 0.5, 0.5, 0], ["Rh", "1h", 0.5, 0.5, 0.5], ["Rh", "2s", 0.5, 0, 0.2523], ["Cu", "1c", 0, 0, 0.5]], "relaxed_in": "r²SCAN", "starting_structure": "a calculated one from the Alexandria database"}, "ground_state": {"method": "r²SCAN", "program": "our DFT code", "energy_above_hull_meV_per_atom": 29, "magnetic_order": "antiferromagnetic"}, "notes_on_the_results": {"notes": ["Within 1.5 eV of the Fermi level the density of states, per eV and atom and averaged over about 0.1 eV, is highest (2.67) at the lower end of that range. Within 1.5 eV of the Fermi level it is lowest (0.28) at +1.05 eV."]}, "run_times": {"this_property": ["Our DFT code, r²SCAN single point with density of states (16 atoms, 324 k-points, 1,344-point k-mesh for the density of states, spin-polarised): 2.8 min on 16 vCPUs (Intel Xeon)."]}}